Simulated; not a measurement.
{"fragment": "H", "formula": "H", "covered_by": "N(CH3)2*, 4 in the cell, or 3.6 a nm²", "face": "Mo(321)", "about": "Part of a network of reactions for the thermal atomic layer deposition of Mo on itself. The slab was cut from the crystal at rev-vdW-DF2's lattice (a = 3.149 Å), and is 8.2 Å thick, with its lowest 45% of atoms held. It has narrow (110) terraces, between close-packed steps. In rev-vdW-DF2's tests of this slab with Cl, CO and an adatom, a finer k-mesh than the energies' moved an energy of adsorption by up to 0.02 eV (0.9%), a wider cell (where the site was the same) by 0.010 eV (0.5%), and more held layers by 0.007 eV (0.4%), where the percentages are of those energies' mean size.", "method": "Plane-wave PAW DFT in our DFT code. rev-vdW-DF2 made the structures and vibrations, from starts that learned potentials proposed, and r²SCAN+rVV10, optB88-vdW and RPBE are single points on those structures. optB88-vdW is close kin to rev-vdW-DF2, so their agreement shows little. RPBE has no dispersion, so it binds large fragments too weakly, to the slab and to each other. A star marks what is adsorbed. Energies are electronic, with no zero-point energy unless they say so. PET-MAD ran with D3 dispersion. The slab is Mo66, with its lowest 30 atoms held, in a cell of 1.11 nm² by 25 Å, with a dipole correction. Its k-mesh is 2×2 shifted for structures and 3×3 for energies, which are extrapolated from a Gaussian smearing of 0.2 eV. Each energy had a search for lower electronic states. rev-vdW-DF2's also tested for a magnet, and the other methods have spin only where it found one. In a bond or a structure the slab's atoms are marked (s) and the layer's (l), and z is from the slab's highest atom under the layer alone. Atoms count as bonded within 1.22 times the sum of their covalent radii plus 0.1 Å, and hollows of different stacking aren't told apart. Wavenumbers are with the slab held still, so by the reduced mass the stretch of a bond to one of its atoms is too low, by up to about half where that atom is much the lighter. The layer is held still too, so the stretch of a heavy atom's bond to one of its light atoms can be several times too low. The layer's copies are spectators, and whatever the equation names is added to them. Every structure has that same count, which stay whole on the slab but are arranged anew, and its energy is taken against the layer alone, as its own search arranged it, which needn't be the lowest way. What is added can squeeze the spectators into the rest of a small cell, which can cost more than on a wide face at this coverage. Only a metal atom that is added, bare or in a complex, may bond to spectators, and not if one of its ligands is their like. Any other bond to one counts as another species, and so as another step. Whether such a layer would form, or last at a process's temperature, isn't tested here.", "the_layer_alone_in_rev-vdW-DF2": {"copies_by_their_bonds": {"N to 2 Mo": 4}}, "known_errors": ["Against 9 binding energies of H, O and small molecules on Ru, Rh and Ir, derived from measurements, the mean absolute error was 0.33 eV (29% of the mean size) in rev-vdW-DF2, 0.49 (43%) in r²SCAN+rVV10, 0.33 (29%) in optB88-vdW and 0.29 (25%) in RPBE. In rev-vdW-DF2, all of them were too strong. RPBE's error is mostly that of NH₃ and two alkanes, which it binds too weakly or not at all. In rev-vdW-DF2, 7 differences between them of over 0.2 eV (0.61 on average) were 25% off, and 100% had the right sign. So rev-vdW-DF2 missed our pass mark (0.2 eV and 25%, with differences under 50% off and 85% right in sign). Trends between faces are barely tested. No measured case had a halogen, a precursor or a large ligand, or was on Mo or a compound.", "That check is of clean faces. Among spectators only two values were checked, water's binding among O on Ru and CO's barrier to burning among O on Rh (with 0.44 of a layer, against the measured 0.5), and the mean absolute error was 0.18 eV (20% of the mean size) in rev-vdW-DF2, 0.33 (37%) in r²SCAN+rVV10, 0.18 (21%) in optB88-vdW and 0.27 (30%) in RPBE. These are too few for a pass.", "A lower arrangement may exist. A fragment that is no step's reactant has seldom had such a start.", "Of 161 random states and tops on covered faces, a search twice as long from another seed found one lower by over 0.1 eV for 29 (18%), by 1.12 eV at most, and only a higher one for 25. It found one for 1 of the 2 that had none.", "In 14 random cases with no spin in the narrower cells, VASP's r²SCAN+rVV10 gave the saddles' heights over their two ends within 0.008 eV of this program's on average (1.0% of their mean size), and 0.04 eV at worst."], "search": "The learned potential PET-MAD relaxed 68 starts, and then 32 changes to the lowest. Some were set aside, as a spectator broke up (4 starts). Another learned potential relaxed the lowest again. DFT relaxed 5 of the proposed structures.", "reaction": "0.5 H2(g) → H*", "its_energy_eV": {"covered": {"rev-vdW-DF2": -0.83, "r²SCAN+rVV10": -0.97, "optB88-vdW": -0.81, "RPBE": -0.67, "range": "0.30 eV, 37% of their mean size (0.16 eV without RPBE)", "signs": "agree"}, "clean": {"rev-vdW-DF2": -0.77, "r²SCAN+rVV10": -0.9, "optB88-vdW": -0.75, "RPBE": -0.69}}, "rise_from_the_clean_face_eV": {"rev-vdW-DF2": -0.07, "r²SCAN+rVV10": -0.08, "optB88-vdW": -0.05, "RPBE": 0.01, "range": "0.09 eV, of values near zero (0.03 eV without RPBE)", "signs": "too near zero to tell"}, "in_rev-vdW-DF2": {"bonded": "H to 2 Mo", "bonded_on_the_clean_face": "H to 2 Mo", "bonds_to_the_slab_Å": {"H1–Mo(s)": [1.88, 1.88]}, "bader_charge_e": -0.44, "work_function_eV": {"the_layer_alone": 3.26, "with_it": 3.32}, "wavenumbers_cm-1": "379 1280 1348", "to_the_nearest_spectators_Å": ["H1–N(l) 2.63", "H1–N(l) 2.64", "H1–H(l) 4.87"], "structure_Å": "H1 0.00 0.00 1.17; Mo(s) -1.04 0.87 -0.14; Mo(s) 0.93 -0.98 -0.14; N(l) -1.80 1.88 1.57; N(l) 2.01 -1.67 1.57; H(l) -4.31 -2.22 1.57"}, "run_times": ["a search for a fragment's layers with the learned potential PET-MAD (156 atoms): 4,475 s on 16 vCPUs (AMD EPYC).", "anneals by molecular dynamics, and relaxations with a learned potential, and not DFT (102 atoms): 119 s on one shared H100.", "relaxations with a learned potential, and not DFT, 2 runs (102 to 103 atoms): 1 to 2 s each on one shared H100.", "rev-vdW-DF2 relaxation of a slab in our DFT code, 9 runs (102 to 103 atoms): 127 to 386 s each on 16 vCPUs (AMD EPYC, Intel Xeon).", "rev-vdW-DF2 single point on a slab in our DFT code, with a search for lower electronic states, 4 runs (102 to 103 atoms): 28 to 651 s each on 16 vCPUs (AMD EPYC, Intel Xeon).", "a search for a fragment's poses with the learned potential PET-MAD (67 atoms): 62 s on 16 vCPUs (AMD EPYC).", "a search for a fragment's poses among spectators with the learned potential PET-MAD (103 atoms): 556 s on 16 vCPUs (Intel Xeon).", "r²SCAN+rVV10 single point on a slab in our DFT code, with a search for lower electronic states, 2 runs (102 to 103 atoms): 187 to 228 s each on 16 vCPUs (AMD EPYC).", "optB88-vdW single point on a slab in our DFT code, with a search for lower electronic states, 2 runs (102 to 103 atoms): 95 to 147 s each on 16 vCPUs (AMD EPYC, Intel Xeon).", "RPBE single point on a slab in our DFT code, with a search for lower electronic states, 2 runs (102 to 103 atoms): 62 to 81 s each on 16 vCPUs (AMD EPYC).", "rev-vdW-DF2 force constants of an adsorbate by finite differences in our DFT code (103 atoms): 97 s on 16 vCPUs (AMD EPYC)."]}